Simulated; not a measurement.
{"formula": "Fe3O2F2", "space_group": "Pmma", "property": "electronic permittivity and Born charges", "method": {"name": "HSE06 perturbation theory, with the ions held, on the structure from r²SCAN+U (U = 2.5 eV on Fe), in its magnetic order and averaged over that order's domains", "program": "dft", "known_error": "In our tests of HSE06 on 15 magnetic insulators, beside four in which it gave no value or didn't finish, the electronic permittivity was typically 6% from the measured one, and no crystal's mean error was much over 10%, except in two compounds of Eu, whose values were 20 and 51% too high."}, "notes": ["The indices and the reflectance, at normal incidence, hold well below the gap and above the vibrations, and the polarisability is by Clausius and Mossotti's relation. A single permittivity is a mean over directions, and the single index and the reflectance follow from the mean electronic permittivity. The principal indices are listed lowest first, and the birefringence is their spread.", "Tensors have x along a and y in the plane of a and b, and a Born tensor is that of the atom at its site's listed position, with a row for each direction of the field. An element's sites are numbered in the structure's order.", "The remaining notes are on the crystal's structure and ground state.", "In our tests on oxides, the gap in r²SCAN with a U missed measured ones by 0.5 eV on average, and was about as often too wide as too narrow.", "r²SCAN+U can choose the wrong magnetic order, or give one to a crystal that really has none."], "caution": "Some of these results are doubtful; see the notes after them.", "values": {"electronic_permittivity": 3.47, "refractive_index": 1.86, "principal_refractive_indices": [1.817, 1.848, 1.924], "birefringence": 0.108, "reflectance_below_the_gap": 0.091, "electronic_polarisability_Å3_per_formula_unit": 9.05, "electronic_permittivity_tensor": [[3.7, 0, 0], [0, 3.41, 0], [0, 0, 3.3]], "born_charges_e": [{"site": "Fe1", "mean": 2.2, "tensor": [[2.03, 0, -0.2], [0, 2.02, 0], [-0.17, 0, 2.56]]}, {"site": "Fe2", "mean": 2.24, "tensor": [[2.77, 0, 0], [0, 1.92, 0], [0, 0, 2.02]]}, {"site": "Fe3", "mean": 2.29, "tensor": [[2.37, 0, 0], [0, 2.55, 0], [0, 0, 1.96]]}, {"site": "O", "mean": -1.99, "tensor": [[-2.49, 0, -0.1], [0, -1.77, 0], [-0.12, 0, -1.72]]}, {"site": "F1", "mean": -1.38, "tensor": [[-1.48, 0, 0], [0, -1.58, 0], [0, 0, -1.07]]}, {"site": "F2", "mean": -1.37, "tensor": [[-0.72, 0, 0], [0, -1.37, 0], [0, 0, -2.04]]}]}, "structure": {"cell": {"a": 6.291, "b": 3.193, "c": 8.355}, "sites": [["Fe", "2a", 0, 0, 0], ["Fe", "2e", 0.25, 0, 0.3183], ["Fe", "2f", 0.25, 0.5, 0.7296], ["O", "4i", 0.0349, 0, 0.7683], ["F", "2f", 0.25, 0.5, 0.0172], ["F", "2f", 0.25, 0.5, 0.4783]], "relaxed_in": "r²SCAN+U (U = 2.5 eV on Fe)", "starting_structure": "a calculated one from the Materials Project"}, "ground_state": {"method": "r²SCAN+U", "program": "dft", "energy_above_hull_meV_per_atom": 57, "magnetic_order": "ferrimagnetic"}, "notes_on_the_results": {"notes": ["Where the gap without exact exchange is narrow or closed, as it is here, HSE06's electronic permittivity can be far off.", "The structure's stability wasn't tested in HSE06. In r²SCAN+U a vibration at Γ is imaginary, at 394i cm⁻¹.", "The remaining notes are on the crystal's structure and ground state.", "Another structure of this formula, one from the Materials Project in space group P2_1/c, lies 12 meV per atom below the crystal.", "The lowest calculated mixture of competing phases rests on the fitted energy of Fe, with which that metal's compounds are usually off by 0.1 eV for each of its atoms, and seldom by over 0.3. Alloys and other metal-rich compounds of Fe are left out in r²SCAN+U, and one of them might lower the mixture.", "In its magnetic order, a distortion strains the crystal by up to 0.3% and shifts atoms by up to 0.02 Å, which is averaged out in the structure that is given."]}, "run_times": {"this_property": ["HSE06 single point (14 atoms, 30 k-points, spin-polarised): 2.5 min on 16 vCPUs (Intel Xeon).", "HSE06 DFPT permittivity and Born charges with their ground state (14 atoms, 30 k-points, further k-points of its own for the field's response, spin-polarised): 8.4 min on 16 vCPUs (Intel Xeon).", "Together these used 2.9 vCPU-hours."]}}